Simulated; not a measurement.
{"formula": "Y3Pd2Al9", "space_group": "Immm", "property": "electric field gradients and quadrupole couplings", "method": {"name": "r²SCAN", "program": "our DFT code", "known_error": "In our tests on 74 crystals, 83 quadrupole couplings of various elements lay typically 10% from the measured ones, and within 25% four times in five, though small ones can be far off."}, "notes": ["The gradients are for atoms at rest. Vzz is the tensor's principal value of largest size. A coupling is the size of eQVzz/h, for the isotope's tabulated quadrupole moment Q (Stone, IAEA, INDC(NDS)-0833, 2021). A site's number counts its element's sites in the structure's order.", "The gradient at Pd is what is left of large parts that cancel. In our repeats of gradients over 0.3 × 10²¹ V/m² that passed our other checks, our DFT code's and VASP's sizes differed by over a quarter at 3 of 36 sites of Pd and 12 of 55 of Pt."], "caution": "Some of these results are doubtful; see the notes after them.", "structure": {"cell": {"a": 4.292, "b": 9.796, "c": 12.402}, "sites": [["Y", "2a", 0, 0, 0], ["Y", "4i", 0, 0, 0.3028], ["Pd", "4h", 0, 0.1983, 0.5], ["Al", "2d", 0.5, 0, 0.5], ["Al", "8l", 0, 0.282, 0.1297], ["Al", "8l", 0, 0.3659, 0.3437]], "relaxed_in": "r²SCAN", "starting_structure": "a calculated one from the Alexandria database"}, "values": {"sites": {"Y1": {"Vzz_1e21_V_per_m2": -4.68, "asymmetry": 0.1}, "Y2": {"Vzz_1e21_V_per_m2": -3.25, "asymmetry": 0.59}, "Pd": {"Vzz_1e21_V_per_m2": -3.3, "asymmetry": 0.62, "isotope": "105Pd", "quadrupole_coupling_size_MHz": 52.7, "highest_NQR_line_MHz": 14.8}, "Al1": {"Vzz_1e21_V_per_m2": -0.96, "asymmetry": 0.42, "Vzz_axis": "along c", "isotope": "27Al", "quadrupole_coupling_size_MHz": 3.39, "highest_NQR_line_MHz": 0.986}, "Al2": {"Vzz_1e21_V_per_m2": 1.71, "asymmetry": 0.1, "Vzz_axis": "at 76° to its shortest bond (to Al)", "isotope": "27Al", "quadrupole_coupling_size_MHz": 6.08, "highest_NQR_line_MHz": 1.82}, "Al3": {"Vzz_1e21_V_per_m2": 1.25, "asymmetry": 0.62, "Vzz_axis": "at 89° to its shortest bond (to Pd)", "isotope": "27Al", "quadrupole_coupling_size_MHz": 4.42, "highest_NQR_line_MHz": 1.24}}}, "ground_state": {"method": "r²SCAN", "program": "our DFT code", "energy_above_hull_meV_per_atom": 26, "magnetic_order": "none"}, "notes_on_the_results": {"notes": ["At Al1, a coarser mesh of k-points changes the gradient by 6%.", "By Löwdin's projections, Al1's p orbital along the axis of Vzz holds 0.80 electrons, and the two across it 0.78 each on average; Al2's p orbital along the axis of Vzz holds 0.69 electrons, and the two across it 0.81 each on average; Al3's p orbital along the axis of Vzz holds 0.74 electrons, and the two across it 0.80 each on average. These counts move charge from anions to cations, so they compare only between sites with like neighbours, and to about 0.03 electron. In our tests an imbalance of under 0.2 electron followed the gradient poorly.", "At Y1, Y2 and Pd, a coarser mesh of k-points may change the gradient by up to a quarter, or by 0.04 × 10²¹ V/m² where it is small."]}, "run_times": {"this_property": ["Our DFT code, r²SCAN single point with electric field gradients, 2 runs (14 atoms): 7 s (375 k-points) and 11 s (675 k-points) on 16 vCPUs (AMD EPYC).", "Our DFT code, r²SCAN single point (14 atoms, 375 k-points): 9 s on 16 vCPUs (AMD EPYC).", "Together these used 7.2 vCPU-minutes."]}}